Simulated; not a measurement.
{"formula": "C10H10CdCl2N2S2", "space_group": "C2/c", "property": "Bader charges", "method": {"name": "r²SCAN+rVV10, with Bader's analysis of the density", "program": "our DFT code", "known_error": "In our tests on over 100 crystals, our DFT code's and VASP's mean charges of an element differed by 0.01 e in the median, and by about 0.3 e at most, in perchlorates, where our DFT code's match a calculation with all the electrons."}, "notes": ["Sites are numbered by element in the order of the structure's list, and are given only where an element's atoms differ by 0.05 e or more.", "A Bader charge is not an oxidation state: in a salt it's usually smaller, and in an alloy it also counts how the atoms share the space.", "Our own script averages the atoms' charges, and gives any maximum of the density on a bond between two like atoms of a non-metal or metalloid to those atoms.", "The remaining notes are on the crystal's structure and ground state.", "In a crystal of molecules, the gap in r²SCAN+rVV10 was typically 35 to 45% narrower than by G₀W₀ in our tests."], "structure": {"cell": {"a": 9.288, "b": 11.365, "c": 13.344, "beta": 107.6}, "sites": [["N", "8f", 0.0142, 0.0588, 0.3805], ["H", "8f", 0.0151, 0.1497, 0.3823], ["H", "8f", 0.0141, 0.2744, 0.8821], ["H", "8f", 0.2239, 0.1672, 0.6924], ["H", "8f", 0.2448, 0.058, 0.4523], ["H", "8f", 0.2581, 0.163, 0.9511], ["Cd", "4e", 0, 0.4574, 0.25], ["C", "8f", 0.0148, 0.179, 0.8814], ["C", "8f", 0.1195, 0.1193, 0.6602], ["C", "8f", 0.121, 0.004, 0.1622], ["C", "8f", 0.1467, 0.0024, 0.4209], ["C", "8f", 0.1509, 0.1183, 0.9216], ["S", "8f", 0.2255, 0.4066, 0.7851], ["Cl", "8f", 0.0359, 0.3338, 0.4094]], "relaxed_in": "r²SCAN+rVV10", "starting_structure": "a measured one from the Crystallography Open Database"}, "values": {"mean_charges_e": {"N": -1.34, "H": 0.19, "Cd": 1.03, "C": 0.15, "S": -0.18, "Cl": -0.69}, "charges_of_unlike_sites_e": {"H1": 0.5, "H2": 0.09, "H3": 0.1, "H4": 0.16, "H5": 0.11, "C1": -0.02, "C2": 0.02, "C3": 0.26, "C4": 0.45, "C5": 0.03}, "mean_basin_volumes_Å3": {"N": 12.9, "H": 5.4, "Cd": 19.5, "C": 10.1, "S": 30.4, "Cl": 35.8}}, "ground_state": {"method": "r²SCAN+rVV10", "program": "our DFT code", "energy_above_hull_meV_per_atom": 203, "magnetic_order": "none"}, "run_times": {"this_property": ["Our DFT code, r²SCAN+rVV10 single point with Bader charges (54 atoms, 75 k-points): 35 s on 16 vCPUs (AMD EPYC)."]}}